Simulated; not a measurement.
{"step": "SiBrI2* → SiI2* + Br*", "face": "tetragonal WSi₂(112)", "about": "Part of a network of reactions for the thermal atomic layer deposition of WSi2 on itself. The slab was cut from the crystal at rev-vdW-DF2's lattice (a = 3.226, c = 7.858 Å), and is 8.4 Å thick, with its lowest 57% of atoms held and Si outermost. In rev-vdW-DF2 it had the lowest surface energy of 19 endings of 9 low-index faces that aren't polar, each in its smallest cell, at chemical potentials midway between those of the film's equilibria with its two neighbouring solids. In rev-vdW-DF2's tests of this slab with Cl, CO and an adatom, a finer k-mesh than the energies' moved an energy of adsorption by up to 0.005 eV (0.3%), a wider cell (where the site was the same) by 0.04 eV (2.4%), and more held layers by 0.09 eV (5.5%), where the percentages are of those energies' mean size. Its outer atoms shift off their symmetric places, in patterns that lie within 0.02 eV a cell of one another. The film is taken to be this form of the crystal, though it may grow in another, or be amorphous.", "method": "Plane-wave PAW DFT in our DFT code. rev-vdW-DF2 made the structures and vibrations, from starts that learned potentials proposed, and r²SCAN+rVV10, optB88-vdW and RPBE are single points on those structures. optB88-vdW is close kin to rev-vdW-DF2, so their agreement shows little, and RPBE has no dispersion, so it binds large fragments too weakly. A star marks what is adsorbed. Each fragment is alone in its cell on a clean face, where a film that grows is crowded and rough. Energies are electronic, with no zero-point energy unless they say so. The slab is W24Si60, with its lowest 48 atoms held, in a cell of 1.24 nm² by 25 Å, with a dipole correction. Its k-mesh is 2×2 shifted for structures and 3×3 for energies, which are extrapolated from a Gaussian smearing of 0.2 eV. Each energy had a search for lower electronic states. rev-vdW-DF2's also tested for a magnet, and the other methods have spin only where it found one. Wavenumbers are with the slab held still, so by the reduced mass the stretch of a bond to one of its atoms is too low, by up to about half where that atom is much the lighter. Reactants and products are each at their lowest found, and apart, from runs that aren't among those timed here. Atoms count as bonded within 1.22 times the sum of their covalent radii plus 0.1 Å, and hollows of different stacking aren't told apart.", "search": "The learned potential PET-MAD began 18 scans and 40 guesses with the bonds half made, and refined the lowest, which it also tried at 24 other places. Another learned potential climbed from 32 copies of the lowest tops. DFT tried 1 of the lowest paths, and a lower one may exist. Moves between sites and conformers are taken to be faster than the step. One calculator jumped between all these structures, which is the likely cause of any warning on its trajectory's energy.", "known_errors": ["Against 15 barriers of small molecules on Ru, Rh, Ir and NiAl, derived from measurements (three are those of functionals that match molecular beams, one of them RPBE), the mean absolute error was 0.41 eV (46% of the mean size) in rev-vdW-DF2, 0.50 (55%) in r²SCAN+rVV10, 0.35 (39%) in optB88-vdW and 0.16 (18%) in RPBE. On average rev-vdW-DF2 put the 7 from the gas 0.56 eV (77%) too low, the 5 splittings on the surface 0.29 eV (31%) too low and the 3 recombinations 0.28 eV (22%) too high. In rev-vdW-DF2, 29 differences between them of over 0.2 eV (0.87 on average) were 58% off, and 86% had the right sign. So rev-vdW-DF2 missed our pass mark (0.2 eV and 25%, with differences under 50% off and 85% right in sign). RPBE met it. Trends between faces are barely tested. No measured case had a halogen, a precursor or a large ligand, or was on Mo or a silicide.", "A random 162 steps were searched again on PET-MAD alone, about three times as hard and from another seed. In rev-vdW-DF2 its top was over 0.1 eV lower (about 14% of a typical barrier) in 24, and that much higher in 11. Only 10 of the lower ones were converged saddles that lead to the products, and those were at most 0.5 eV lower.", "As a test of the program alone, VASP made r²SCAN+rVV10 single points on the same structures for 1099 steps of smaller fragments without spin. Its barriers differed from our DFT code's by a mean 0.004 eV (0.6% of their mean size), and by at most 0.03."], "outcome": "The top is a saddle that was converged on DFT's forces, with a negative curvature along its mode. DFT relaxations from its two sides gave the structures before and after it. Those could stop at 0.05 eV/Å, so either may be a shelf and no true minimum.", "top_above_the_reactants_eV": {"rev-vdW-DF2": 0.09, "r²SCAN+rVV10": 0.11, "optB88-vdW": 0.09, "RPBE": 0.1, "range": "0.02 eV, of values near zero (0.02 eV without RPBE)"}, "reaction_energy_eV": {"rev-vdW-DF2": -0.5, "r²SCAN+rVV10": -0.61, "optB88-vdW": -0.57, "RPBE": -0.66, "range": "0.16 eV, 27% of their mean size (0.11 eV without RPBE)", "signs": "agree"}, "rates": {"about": "By transition-state theory, at kT/h over the highest in free energy of the top and the two sides, with no tunnelling, diffusion or count of equivalent paths. Where two fragments meet, a constant is per site, and is to be multiplied by both coverages. The adsorbate's atoms vibrate harmonically on a rigid slab, with imaginary modes and those under 50 cm⁻¹ raised to that, which understates the entropy of what is loosely bound.", "°C": [200, 300, 400], "forward": {"rev-vdW-DF2_zero_point_change_to_the_top_eV": -0.01, "rev-vdW-DF2_prefactor_over_the_top_at_300_°C_per_s": "2.3e+12", "log10_rate_constant_per_s": {"rev-vdW-DF2": [11.5, 11.6, 11.7], "r²SCAN+rVV10": [11.2, 11.4, 11.6], "optB88-vdW": [11.4, 11.6, 11.7], "RPBE": [11.4, 11.6, 11.7], "range": [0.3, 0.2, 0.1], "range_without_RPBE": [0.3, 0.2, 0.1]}}, "backward": {"rev-vdW-DF2_zero_point_change_to_the_top_eV": -0.02, "rev-vdW-DF2_prefactor_over_the_top_at_300_°C_per_s": "1.8e+12", "log10_rate_constant_per_s": {"rev-vdW-DF2": [6.0, 7.2, 7.9], "r²SCAN+rVV10": [4.7, 6.0, 7.0], "optB88-vdW": [5.4, 6.6, 7.5], "RPBE": [4.3, 5.7, 6.7], "range": [1.7, 1.5, 1.2], "range_without_RPBE": [1.3, 1.2, 0.9]}}}, "in_rev-vdW-DF2": {"apart": {"SiBrI2*": "Si to 1 Si and 1 W; I to 1 Si (×2)", "Br*": "Br to 1 Si", "SiI2*": "Si to 1 Si and 1 W"}, "along_the_path": {"before": {"eV_against_the_top_on_the_structures_mesh": 0.0, "parting_Br1–Si2_Å": 2.53, "bonded": "Br to 1 Si; Si to 2 Si and 1 W; I to 1 Si"}, "top": {"eV_against_the_top_on_the_structures_mesh": 0.0, "parting_Br1–Si2_Å": 2.69, "bonded": "Br to 1 Si; Si to 2 Si and 1 W; I to 1 Si"}, "after": {"eV_against_the_top_on_the_structures_mesh": -0.19, "parting_Br1–Si2_Å": 3.56, "bonded": "Br to 1 Si; Si to 2 Si and 1 W; I to 1 Si"}}, "at_the_top": {"bonds_to_the_slab_Å": {"Br1–Si(s)": [2.42], "Si2–W(s)": [2.47], "Si2–Si(s)": [2.79, 2.83], "I3–Si(s)": [2.81]}, "own_bonds_Å": {"Br1–Si2": 2.69, "Si2–I3": 2.66, "Si2–I4": 2.51}, "bader_charge_e": -0.53, "bader_charges_e": {"Br1": -0.55, "Si2": 0.71, "I3": -0.32, "I4": -0.38}, "work_function_eV": {"clean": 4.63, "with_it": 4.5}, "d_band_centre_of_the_bonded_atoms_when_clean_eV": -0.31, "largest_move_of_a_slab_atom_Å": 0.38, "wavenumbers_cm-1": "17 27 35 48 60 78 88 97 119 179 264 371", "structure_Å": "Br1 0.00 0.00 2.38; Si2 0.58 2.41 1.32; I3 2.69 3.16 2.76; I4 -1.22 3.48 2.69; Si(s) -0.37 0.10 -0.01; W(s) 0.92 2.03 -1.10; Si(s) 0.09 4.46 -0.51; Si(s) 3.08 3.40 -0.01"}}, "doubts": ["Some of these results are doubtful; see the notes after them."], "notes_on_the_results": {"doubts": ["SiI2* has a pose 0.14 eV lower in rev-vdW-DF2 that counts as broken, though its I–Si distance is only 3.29 Å, so its energy depends on where a bond is taken to end.", "On a rigid slab the saddle has no imaginary mode, so its lowest one is left out of the rates."]}, "run_times": ["a search for a fragment's poses with the learned potential PET-MAD (88 atoms): 423 s on 16 vCPUs (AMD EPYC).", "a search for a step's saddles with the learned potential PET-MAD (88 atoms): 884 s on 16 vCPUs (AMD EPYC).", "rev-vdW-DF2 search for a saddle and its ends in our DFT code, with the learned potential PET-MAD choosing the steps, 2 runs (88 atoms): 540 to 1,076 s each on 16 vCPUs (AMD EPYC, Intel Xeon).", "rev-vdW-DF2 relaxation of a slab in our DFT code (84 atoms): 26 s on 16 vCPUs (AMD EPYC).", "rev-vdW-DF2 single point on a slab in our DFT code, with a search for lower electronic states, 3 runs (84 to 88 atoms): 16 to 202 s each on 16 vCPUs (AMD EPYC).", "r²SCAN+rVV10 single point on a slab in our DFT code, with a search for lower electronic states, 2 runs (84 to 88 atoms): 82 to 162 s each on 16 vCPUs (AMD EPYC).", "optB88-vdW single point on a slab in our DFT code, with a search for lower electronic states, 2 runs (84 to 88 atoms): 29 to 42 s each on 16 vCPUs (AMD EPYC).", "RPBE single point on a slab in our DFT code, with a search for lower electronic states, 2 runs (84 to 88 atoms): 19 to 42 s each on 16 vCPUs (AMD EPYC).", "searches for saddles and their ends with a learned potential, and not DFT (88 atoms): 16 s on one shared H100.", "rev-vdW-DF2 force constants of an adsorbate by finite differences in our DFT code (88 atoms): 282 s on 16 vCPUs (AMD EPYC)."]}